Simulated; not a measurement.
{"formula": "Cd(BH4)2", "space_group": "P4_2nm", "property": "infrared spectrum", "method": {"name": "r²SCAN, from the harmonic vibrations at Γ and the Born charges", "program": "dft", "known_error": "In our tests of r²SCAN on 200 measured infrared and Raman lines of 41 crystals, half of the frequencies were within 1.6% and nine in ten within 7%, soft ones worst, but no intensity was compared with a measurement."}, "notes": ["By symmetry, the optical modes are 6B1 + 10B2, seen in Raman spectra alone; 9A1 + 16E, seen in both Raman and infrared spectra; and 6A2, seen in neither.", "Only a few kinds of bond are examined in naming a mode's motion, so it may also stretch others.", "The lines are at their harmonic, transverse frequencies, and a negative one is imaginary. Stability away from Γ wasn't calculated. Intensities are areas, averaged over directions and for a mole of the formula as it's written. A relative one has the largest as 100, and is null where symmetry forbids the line. Brackets give the direction of the field that is absorbed. Only the main shares of the kinetic energy are given.", "Harmonic stretches of bonds to H lie several per cent above the real ones.", "The remaining notes are on the crystal's structure and ground state.", "The gap in r²SCAN is typically 20 to 30% too narrow, by our tests."], "caution": "Some of these results are doubtful; see the notes after them.", "values": {"infrared_active_lines": 25, "strongest_line_cm-1": null, "as_calculated_for_the_unstable_structure": {"strongest_line_cm-1": 2258, "its_intensity_km_per_mol": 1462, "total_intensity_km_per_mol": 4189, "highest_polar_longitudinal_frequency_cm-1": 2548, "lines": [{"frequency_cm-1": -163, "symmetry": "A2", "relative_intensity": null, "raman_active": false, "kinetic_energy": "H 94%", "motion": "turns BH₄ groups"}, {"frequency_cm-1": -92, "symmetry": "B1", "relative_intensity": null, "raman_active": true, "kinetic_energy": "H 85%", "motion": "turns BH₄ groups"}, {"frequency_cm-1": -59, "symmetry": "E (⊥ c)", "relative_intensity": 3, "raman_active": true, "kinetic_energy": "H 71%, Cd 22%", "motion": "turns BH₄ groups"}, {"frequency_cm-1": 76, "symmetry": "E (⊥ c)", "relative_intensity": 5, "raman_active": true, "kinetic_energy": "Cd 45%, H 31%, B 24%"}, {"frequency_cm-1": 85, "symmetry": "B1", "relative_intensity": null, "raman_active": true, "kinetic_energy": "H 54%, B 46%", "motion": "shifts BH₄ groups"}, {"frequency_cm-1": 99, "symmetry": "B2", "relative_intensity": null, "raman_active": true, "kinetic_energy": "Cd 97%"}, {"frequency_cm-1": 126, "symmetry": "E (⊥ c)", "relative_intensity": 6, "raman_active": true, "kinetic_energy": "Cd 43%, B 40%, H 17%"}, {"frequency_cm-1": 134, "symmetry": "A1 (∥ c)", "relative_intensity": 4, "raman_active": true, "kinetic_energy": "B 65%, H 21%", "motion": "shifts BH₄ groups"}, {"frequency_cm-1": 140, "symmetry": "E (⊥ c)", "relative_intensity": 0, "raman_active": true, "kinetic_energy": "B 62%, H 34%", "motion": "shifts BH₄ groups"}, {"frequency_cm-1": 207, "symmetry": "B2", "relative_intensity": null, "raman_active": true, "kinetic_energy": "B 72%, H 28%", "motion": "shifts BH₄ groups"}, {"frequency_cm-1": 226, "symmetry": "A2", "relative_intensity": null, "raman_active": false, "kinetic_energy": "B 72%, H 28%", "motion": "shifts BH₄ groups"}, {"frequency_cm-1": 260, "symmetry": "A1 (∥ c)", "relative_intensity": 8, "raman_active": true, "kinetic_energy": "H 49%, B 46%", "motion": "shifts BH₄ groups"}, {"frequency_cm-1": 289, "symmetry": "E (⊥ c)", "relative_intensity": 10, "raman_active": true, "kinetic_energy": "H 53%, B 42%"}, {"frequency_cm-1": 350, "symmetry": "B1", "relative_intensity": null, "raman_active": true, "kinetic_energy": "H 83%, B 17%", "motion": "turns BH₄ groups"}, {"frequency_cm-1": 393, "symmetry": "B2", "relative_intensity": null, "raman_active": true, "kinetic_energy": "H 62%, B 36%"}, {"frequency_cm-1": 401, "symmetry": "E (⊥ c)", "relative_intensity": 9, "raman_active": true, "kinetic_energy": "H 89%", "motion": "turns BH₄ groups"}, {"frequency_cm-1": 443, "symmetry": "A2", "relative_intensity": null, "raman_active": false, "kinetic_energy": "H 99%", "motion": "turns BH₄ groups"}, {"frequency_cm-1": 447, "symmetry": "E (⊥ c)", "relative_intensity": 8, "raman_active": true, "kinetic_energy": "H 68%, B 30%"}, {"frequency_cm-1": 520, "symmetry": "B2", "relative_intensity": null, "raman_active": true, "kinetic_energy": "B 50%, H 50%", "motion": "shifts BH₄ groups"}, {"frequency_cm-1": 525, "symmetry": "A1 (∥ c)", "relative_intensity": 5, "raman_active": true, "kinetic_energy": "H 72%, B 26%", "motion": "turns BH₄ groups"}, {"frequency_cm-1": 1022, "symmetry": "E (⊥ c)", "relative_intensity": 0, "raman_active": true, "kinetic_energy": "H 86%", "motion": "bends BH₄ groups"}, {"frequency_cm-1": 1030, "symmetry": "A1 (∥ c)", "relative_intensity": 0, "raman_active": true, "kinetic_energy": "H 84%, B 16%", "motion": "bends BH₄ groups"}, {"frequency_cm-1": 1033, "symmetry": "B2", "relative_intensity": null, "raman_active": true, "kinetic_energy": "H 86%", "motion": "bends BH₄ groups"}, {"frequency_cm-1": 1057, "symmetry": "B1", "relative_intensity": null, "raman_active": true, "kinetic_energy": "H 90%", "motion": "bends BH₄ groups"}, {"frequency_cm-1": 1060, "symmetry": "A2", "relative_intensity": null, "raman_active": false, "kinetic_energy": "H 89%", "motion": "bends BH₄ groups"}, {"frequency_cm-1": 1067, "symmetry": "E (⊥ c)", "relative_intensity": 0, "raman_active": true, "kinetic_energy": "H 89%", "motion": "bends BH₄ groups"}, {"frequency_cm-1": 1162, "symmetry": "A2", "relative_intensity": null, "raman_active": false, "kinetic_energy": "H 99%", "motion": "bends BH₄ groups"}, {"frequency_cm-1": 1169, "symmetry": "E (⊥ c)", "relative_intensity": 0, "raman_active": true, "kinetic_energy": "H 98%", "motion": "bends BH₄ groups"}, {"frequency_cm-1": 1179, "symmetry": "B1", "relative_intensity": null, "raman_active": true, "kinetic_energy": "H 99%", "motion": "bends BH₄ groups"}, {"frequency_cm-1": 1184, "symmetry": "E (⊥ c)", "relative_intensity": 26, "raman_active": true, "kinetic_energy": "H 86%", "motion": "bends BH₄ groups"}, {"frequency_cm-1": 1209, "symmetry": "A1 (∥ c)", "relative_intensity": 11, "raman_active": true, "kinetic_energy": "H 86%", "motion": "bends BH₄ groups"}, {"frequency_cm-1": 1220, "symmetry": "B2", "relative_intensity": null, "raman_active": true, "kinetic_energy": "H 90%", "motion": "bends BH₄ groups"}, {"frequency_cm-1": 1333, "symmetry": "E (⊥ c)", "relative_intensity": 0, "raman_active": true, "kinetic_energy": "H 99%", "motion": "bends BH₄ groups"}, {"frequency_cm-1": 1342, "symmetry": "B2", "relative_intensity": null, "raman_active": true, "kinetic_energy": "H 99%", "motion": "bends BH₄ groups"}, {"frequency_cm-1": 1351, "symmetry": "A1 (∥ c)", "relative_intensity": 0, "raman_active": true, "kinetic_energy": "H 100%", "motion": "bends BH₄ groups"}, {"frequency_cm-1": 2258, "symmetry": "E (⊥ c)", "relative_intensity": 100, "raman_active": true, "kinetic_energy": "H 93%", "motion": "stretches B–H antisymmetrically"}, {"frequency_cm-1": 2323, "symmetry": "E (⊥ c)", "relative_intensity": 26, "raman_active": true, "kinetic_energy": "H 97%", "motion": "stretches B–H"}, {"frequency_cm-1": 2326, "symmetry": "A1 (∥ c)", "relative_intensity": 22, "raman_active": true, "kinetic_energy": "H 96%", "motion": "stretches B–H"}, {"frequency_cm-1": 2329, "symmetry": "B2", "relative_intensity": null, "raman_active": true, "kinetic_energy": "H 99%", "motion": "stretches B–H symmetrically"}, {"frequency_cm-1": 2351, "symmetry": "A1 (∥ c)", "relative_intensity": 5, "raman_active": true, "kinetic_energy": "H 95%", "motion": "stretches B–H"}, {"frequency_cm-1": 2365, "symmetry": "B2", "relative_intensity": null, "raman_active": true, "kinetic_energy": "H 93%", "motion": "stretches B–H antisymmetrically"}, {"frequency_cm-1": 2367, "symmetry": "B1", "relative_intensity": null, "raman_active": true, "kinetic_energy": "H 90%", "motion": "stretches B–H antisymmetrically"}, {"frequency_cm-1": 2377, "symmetry": "A2", "relative_intensity": null, "raman_active": false, "kinetic_energy": "H 90%", "motion": "stretches B–H antisymmetrically"}, {"frequency_cm-1": 2378, "symmetry": "E (⊥ c)", "relative_intensity": 16, "raman_active": true, "kinetic_energy": "H 90%", "motion": "stretches B–H antisymmetrically"}, {"frequency_cm-1": 2537, "symmetry": "A1 (∥ c)", "relative_intensity": 21, "raman_active": true, "kinetic_energy": "H 91%", "motion": "stretches B–H antisymmetrically"}, {"frequency_cm-1": 2544, "symmetry": "E (⊥ c)", "relative_intensity": 0, "raman_active": true, "kinetic_energy": "H 92%", "motion": "stretches B–H antisymmetrically"}, {"frequency_cm-1": 2557, "symmetry": "B2", "relative_intensity": null, "raman_active": true, "kinetic_energy": "H 91%", "motion": "stretches B–H antisymmetrically"}]}}, "structure": {"cell": {"a": 6.014, "c": 5.771}, "sites": [["Cd", "2a", 0, 0, 0], ["B", "4c", 0.2291, 0.2291, 0.2683], ["H", "4c", 0.2042, 0.2042, 0.4733], ["H", "4c", 0.3669, 0.3669, 0.2016], ["H", "8d", 0.054, 0.3017, 0.1892]], "relaxed_in": "r²SCAN", "starting_structure": "a calculated one from the Materials Project"}, "ground_state": {"method": "r²SCAN", "program": "dft", "energy_above_hull_meV_per_atom": 34, "magnetic_order": "none"}, "notes_on_the_results": {"notes": ["No line or strength counts as a value, since the structure is unstable.", "The Born charges, as means over directions and each element's atoms, are 2.22 for Cd, 0.07 for B and −0.30 for H. A line's dipole needn't follow from the mean Born charges, since their principal values run from −0.93 to −0.03 for H.", "An imaginary frequency means that in r²SCAN the crystal would distort along that vibration. Moving the atoms along the vibration at 163i cm⁻¹ would lower the space group to P4_2."]}, "run_times": {"this_property": ["r²SCAN DFPT Γ-point phonons, permittivity and Born charges with their ground state (22 atoms, 48 k-points, further k-points of its own for the field's response): 46 s on 16 vCPUs (Intel Xeon)."]}}